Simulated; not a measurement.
{"formula": "Sc5MgZr4", "space_group": "P4/mmm", "property": "Bader charges", "method": {"name": "r²SCAN, with Bader's analysis of the density", "program": "our DFT code", "known_error": "In our tests on over 100 crystals, our DFT code's and VASP's mean charges of an element differed by 0.01 e in the median, and by about 0.3 e at most, in perchlorates, where our DFT code's match a calculation with all the electrons."}, "notes": ["Sites are numbered by element in the order of the structure's list, and are given only where an element's atoms differ by 0.05 e or more.", "A Bader charge is not an oxidation state: in a salt it's usually smaller, and in an alloy it also counts how the atoms share the space.", "Our own script averages the atoms' charges, and gives any maximum of the density on a bond between two like atoms of a non-metal or metalloid to those atoms.", "Electrons between the atoms, as in an electride, count as an atom's unless the density has a maximum there."], "caution": "The crystal's structure or ground state is in some doubt; see the notes after the results.", "structure": {"cell": {"a": 3.232, "c": 22.781}, "sites": [["Sc", "1a", 0, 0, 0], ["Sc", "2g", 0, 0, 0.1997], ["Sc", "2g", 0, 0, 0.3986], ["Mg", "1d", 0.5, 0.5, 0.5], ["Zr", "2h", 0.5, 0.5, 0.1007], ["Zr", "2h", 0.5, 0.5, 0.3036]], "relaxed_in": "r²SCAN", "starting_structure": "a calculated one from the Alexandria database"}, "values": {"mean_charges_e": {"Sc": 1.02, "Mg": -0.54, "Zr": -1.14}, "charges_of_unlike_sites_e": {"Sc1": 1.04, "Sc2": 1.03, "Sc3": 0.99, "Zr1": -1.1, "Zr2": -1.17}, "mean_basin_volumes_Å3": {"Sc": 15.6, "Mg": 26.8, "Zr": 33.3}}, "ground_state": {"method": "r²SCAN", "program": "our DFT code", "energy_above_hull_meV_per_atom": 41, "magnetic_order": "antiferromagnetic", "kind_of_order_is_decided_in_this_method": false}, "notes_on_the_results": {"notes": ["The remaining notes are on the crystal's structure and ground state.", "The magnetic order is undecided, since the lowest states are too close to rank with confidence. DFT often gives a metal weak moments that the real one lacks, so this one's may not be real."]}, "run_times": {"this_property": ["Our DFT code, r²SCAN single point with Bader charges (20 atoms, 242 k-points, spin-polarised): 1.7 min on 16 vCPUs (AMD EPYC)."]}}